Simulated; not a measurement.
{"material": "amorphous Sc₀.₇Mg₀.₃O₁.₃₅ on 4H-SiC", "family": "amorphous insulators on GaN and silicon carbide", "design": {"channel": "4H-SiC", "host": "Sc", "guest": "Mg", "share": 0.3, "nitrogen": 0}, "what": "one cell of amorphous Sc₀.₇Mg₀.₃O₁.₃₅", "formula": "Mg14Sc34O65", "method": "Quenched from the melt with the learned potential PET-MAD, which also gave the vibrations, and relaxed with its cell in r²SCAN (our DFT code). The gap with vibrations is from one snapshot, so its difference from the gap at rest is noisy. A gap is at Γ. It passes over one filled level for every 20 anions, and up to as many empty ones that are spread over fewer than ten atoms. Our DFT code is version 0.2.0, and VASP is version 6.6.1, in our patched build r10. PET-MAD gives forces in two ways, as the gradient of its energy and by a quicker direct prediction, which needn't agree with it. This cell was quenched with the gradient, and the glasses in the method's own check against measurements with the direct forces. The optical permittivity is from r²SCAN in VASP.", "check_against_measurements": {"summary": "Barriers for holes were compared with 18 photoemission values from three groups, mostly of simple oxides on GaN. A change of insulator within one group's values was 0.63 eV off, against 1.03 eV for predicting no change, but among the metal oxides alone it was hardly better than predicting no change. Barriers for electrons failed the same check (1.6 eV off, no better than no change), and oxynitrides, the interface's own dipole and the other properties are unchecked.", "properties": {"barrier for holes": {"bar": "missed, with an error in a change of 0.63 eV, where 0.5 was allowed and predicting no change gives 1.03", "least_change_taken_as_resolved": "0.65 eV"}}, "failed": {"barrier for electrons": "an error in a change of 1.63 eV, against a bar of 0.50 and 1.60 for predicting no change"}}, "known_limit": "Against 12 measured cases on GaN and SiC, ten of this method's conduction edges were within about 0.8 eV, as often high as low. MgO's was about 3 eV too low, and that of an oxide of Al and Ti 1.5 eV too high. So a change in the barrier for electrons between insulators was no better than predicting none.", "caveats": ["By our own rule, a cell is partly crystallised if its cations' strongest Bragg peak is over half a perfect crystal's. Glassy ones have 0.15 to 0.4 of it, and some lie between.", "The hybrid's gaps of these glasses can miss those of real films by about 2 eV either way. Silica's is 9.9 eV against a measured 8.9 (Afanas'ev and Stesmans, 2000), and MgO's barriers on GaN are 2.3 eV for holes and 0.1 for electrons, against a measured 1.2 and 2.8 (Supardan and colleagues, 2019)."], "quench_ps": 15.3, "partly_crystallised": false, "density_g_cm3": 3.541, "optical_permittivity_zz": 3.874, "gap_ev": {"r2scan": 4.436, "hse06": 5.603, "dielectric_dependent_pbe0": 6.419, "dielectric_dependent_pbe0_with_vibrations": 6.247}, "cations": {"Mg": {"anions_around": 4.714, "median_bond_angstrom": 2.023}, "Sc": {"anions_around": 5.706, "median_bond_angstrom": 2.096}}, "largest_force_left_ev_angstrom": 0.037, "structure_from_learned_potential": {"lattice_angstrom": [[11.094, 0.0, 0.0], [0.0, 11.094, 0.0], [0.0, 0.0, 11.094]], "sites_fractional": [["O", 0.787, 0.062, 0.6965], ["O", 0.9459, 0.6912, 0.9334], ["O", 0.8686, 0.5254, 0.16], ["Sc", 0.4639, 0.0834, 0.5416], ["O", 0.9216, 0.2384, 0.893], ["Sc", 0.7261, 0.8903, 0.6712], ["Sc", 0.2485, 0.77, 0.7941], ["O", 0.6816, 0.6514, 0.3355], ["Sc", 0.5075, 0.254, 0.757], ["Sc", 0.0914, 0.5705, 0.9098], ["Sc", 0.8811, 0.8586, 0.9212], ["O", 0.3509, 0.1872, 0.6461], ["O", 0.2537, 0.1581, 0.9687], ["O", 0.9079, 0.4819, 0.866], ["O", 0.7744, 0.4533, 0.4351], ["Sc", 0.2716, 0.5995, 0.1207], ["Mg", 0.2848, 0.3417, 0.9623], ["Sc", 0.9923, 0.0151, 0.7003], ["O", 0.1609, 0.7418, 0.4847], ["Sc", 0.4186, 0.0945, 0.0182], ["O", 0.4906, 0.6887, 0.8935], ["Mg", 0.7149, 0.9552, 0.4103], ["Mg", 0.7609, 0.7609, 0.2224], ["Sc", 0.2496, 0.8574, 0.0616], ["O", 0.3583, 0.947, 0.6042], ["O", 0.5719, 0.8077, 0.7146], ["O", 0.7329, 0.6092, 0.7293], ["O", 0.5857, 0.228, 0.5685], ["Sc", 0.7299, 0.4234, 0.792], ["O", 0.6572, 0.905, 0.2545], ["O", 0.1308, 0.3892, 0.8742], ["O", 0.7125, 0.9288, 0.8909], ["Mg", 0.9837, 0.3692, 0.9955], ["O", 0.929, 0.7507, 0.3023], ["O", 0.7785, 0.8137, 0.5105], ["O", 0.3129, 0.4527, 0.5646], ["Sc", 0.0188, 0.6065, 0.2355], ["O", 0.011, 0.2422, 0.1149], ["Mg", 0.645, 0.2864, 0.0481], ["O", 0.2152, 0.6956, 0.9622], ["O", 0.6639, 0.2548, 0.8564], ["Mg", 0.4262, 0.3853, 0.2007], ["O", 0.7574, 0.1324, 0.0672], ["O", 0.3333, 0.9933, 0.1701], ["O", 0.0852, 0.4054, 0.6163], ["Sc", 0.5261, 0.8711, 0.8865], ["Sc", 0.1906, 0.9115, 0.5365], ["Mg", 0.9582, 0.7769, 0.4801], ["Mg", 0.4996, 0.6187, 0.3402], ["O", 0.4806, 0.3759, 0.381], ["O", 0.7542, 0.1349, 0.4061], ["O", 0.923, 0.6118, 0.5521], ["Sc", 0.0015, 0.8915, 0.1973], ["O", 0.5536, 0.512, 0.2007], ["Sc", 0.4796, 0.8826, 0.2197], ["Sc", 0.5992, 0.2406, 0.3668], ["O", 0.1017, 0.9603, 0.0606], ["O", 0.545, 0.6181, 0.5334], ["Sc", 0.7842, 0.1178, 0.8826], ["Sc", 0.9949, 0.3048, 0.7404], ["O", 0.6862, 0.6955, 0.0677], ["O", 0.9447, 0.0361, 0.2828], ["Sc", 0.5363, 0.6222, 0.7329], ["Sc", 0.5377, 0.5907, 0.0396], ["Sc", 0.7339, 0.6266, 0.5061], ["Mg", 0.7024, 0.9661, 0.09], ["O", 0.3533, 0.6954, 0.6698], ["O", 0.4672, 0.1109, 0.3619], ["O", 0.9699, 0.2747, 0.3589], ["O", 0.8341, 0.3535, 0.6565], ["O", 0.1581, 0.9191, 0.7203], ["Sc", 0.7757, 0.1974, 0.5794], ["O", 0.8548, 0.8719, 0.1018], ["Mg", 0.2028, 0.5967, 0.5971], ["O", 0.1964, 0.0589, 0.4135], ["Sc", 0.9148, 0.648, 0.7314], ["O", 0.4687, 0.084, 0.836], ["O", 0.9513, 0.0153, 0.8809], ["Sc", 0.0186, 0.1097, 0.4316], ["O", 0.3986, 0.7417, 0.1323], ["O", 0.1031, 0.5029, 0.0969], ["O", 0.5653, 0.4368, 0.7104], ["Sc", 0.8082, 0.5858, 0.001], ["Sc", 0.2478, 0.333, 0.6895], ["O", 0.1119, 0.644, 0.745], ["O", 0.5917, 0.9571, 0.5383], ["Sc", 0.8577, 0.188, 0.2246], ["O", 0.3687, 0.4733, 0.0503], ["Sc", 0.7212, 0.4842, 0.2645], ["O", 0.3712, 0.3485, 0.8147], ["O", 0.0789, 0.4903, 0.3577], ["O", 0.3235, 0.5672, 0.2986], ["O", 0.8938, 0.8287, 0.7321], ["O", 0.1515, 0.7489, 0.2007], ["Sc", 0.9532, 0.4293, 0.4871], ["Mg", 0.4942, 0.4362, 0.5464], ["Sc", 0.3039, 0.128, 0.289], ["Mg", 0.2615, 0.7257, 0.3419], ["O", 0.3296, 0.9058, 0.8982], ["Mg", 0.0875, 0.3458, 0.2392], ["O", 0.4777, 0.2396, 0.1014], ["O", 0.0109, 0.9454, 0.5252], ["Sc", 0.2865, 0.0581, 0.775], ["O", 0.5317, 0.9517, 0.0517], ["O", 0.2591, 0.3025, 0.267], ["O", 0.4222, 0.7943, 0.3784], ["Sc", 0.0711, 0.125, 0.9712], ["Mg", 0.2762, 0.4284, 0.3944], ["O", 0.6695, 0.4669, 0.9729], ["O", 0.1258, 0.1579, 0.7642], ["Sc", 0.4698, 0.8069, 0.5578], ["O", 0.7055, 0.3036, 0.2257], ["O", 0.9646, 0.1713, 0.5939]]}, "structure_after_r2scan": {"lattice_angstrom": [[11.018, 0.124, -0.127], [0.124, 11.096, 0.006], [-0.127, 0.006, 11.161]], "sites_fractional": [["O", 0.7842, 0.0637, 0.6959], ["O", 0.9428, 0.6895, 0.9266], ["O", 0.8395, 0.5737, 0.1665], ["Sc", 0.4673, 0.0968, 0.5371], ["O", 0.922, 0.2373, 0.8869], ["Sc", 0.7237, 0.8933, 0.6788], ["Sc", 0.2704, 0.7571, 0.8059], ["O", 0.6731, 0.6566, 0.3383], ["Sc", 0.5061, 0.2591, 0.7635], ["Sc", 0.0887, 0.5701, 0.9109], ["Sc", 0.8901, 0.8608, 0.923], ["O", 0.3499, 0.1943, 0.6463], ["O", 0.253, 0.1758, 0.0171], ["O", 0.8981, 0.4857, 0.8733], ["O", 0.7804, 0.4618, 0.4348], ["Sc", 0.2631, 0.6011, 0.125], ["Mg", 0.2768, 0.3432, 0.9608], ["Sc", 0.998, 0.002, 0.7024], ["O", 0.1599, 0.7386, 0.4797], ["Sc", 0.4217, 0.0964, 0.0272], ["O", 0.449, 0.6727, 0.876], ["Mg", 0.7155, 0.9532, 0.4132], ["Mg", 0.7661, 0.7527, 0.2295], ["Sc", 0.2492, 0.8595, 0.0604], ["O", 0.3628, 0.9595, 0.6023], ["O", 0.5724, 0.805, 0.7244], ["O", 0.7341, 0.6076, 0.7237], ["O", 0.5824, 0.2303, 0.59], ["Sc", 0.7348, 0.4213, 0.7895], ["O", 0.6613, 0.9023, 0.2557], ["O", 0.1235, 0.3877, 0.8727], ["O", 0.7183, 0.9289, 0.89], ["Mg", 0.9815, 0.3678, 0.9865], ["O", 0.9306, 0.7572, 0.3131], ["O", 0.7782, 0.8131, 0.5179], ["O", 0.3217, 0.4569, 0.5585], ["Sc", 0.0096, 0.6122, 0.2365], ["O", 0.0102, 0.2462, 0.1119], ["Mg", 0.655, 0.2886, 0.0427], ["O", 0.2081, 0.696, 0.9695], ["O", 0.6658, 0.2567, 0.8618], ["Mg", 0.421, 0.3945, 0.2112], ["O", 0.7648, 0.1253, 0.0662], ["O", 0.3365, 0.988, 0.1706], ["O", 0.0888, 0.3878, 0.61], ["Sc", 0.5461, 0.8361, 0.9102], ["Sc", 0.1959, 0.9046, 0.5369], ["Mg", 0.9611, 0.7752, 0.4866], ["Mg", 0.4961, 0.6229, 0.3437], ["O", 0.5283, 0.3743, 0.3669], ["O", 0.7408, 0.136, 0.3999], ["O", 0.9289, 0.6099, 0.5563], ["Sc", 0.0007, 0.8893, 0.2019], ["O", 0.5462, 0.5264, 0.1916], ["Sc", 0.4811, 0.8779, 0.2198], ["Sc", 0.597, 0.222, 0.307], ["O", 0.097, 0.9616, 0.0666], ["O", 0.5467, 0.6178, 0.5319], ["Sc", 0.7864, 0.115, 0.8802], ["Sc", 0.0011, 0.2876, 0.7335], ["O", 0.6499, 0.7133, 0.0152], ["O", 0.9421, 0.0339, 0.2851], ["Sc", 0.5304, 0.6178, 0.719], ["Sc", 0.5191, 0.5764, 0.023], ["Sc", 0.7355, 0.6295, 0.5078], ["Mg", 0.7078, 0.9625, 0.093], ["O", 0.3548, 0.7076, 0.6538], ["O", 0.4571, 0.1123, 0.3593], ["O", 0.9759, 0.2717, 0.3584], ["O", 0.836, 0.3485, 0.6544], ["O", 0.1675, 0.9076, 0.7171], ["Sc", 0.7669, 0.1969, 0.5746], ["O", 0.8544, 0.8526, 0.1019], ["Mg", 0.2144, 0.6099, 0.5967], ["O", 0.1952, 0.0525, 0.4081], ["Sc", 0.9147, 0.6477, 0.7319], ["O", 0.453, 0.1063, 0.8517], ["O", 0.9565, 0.0149, 0.8805], ["Sc", 0.02, 0.1058, 0.434], ["O", 0.393, 0.7406, 0.1321], ["O", 0.0903, 0.5038, 0.1001], ["O", 0.5667, 0.4376, 0.7094], ["Sc", 0.7936, 0.5993, 0.9934], ["Sc", 0.2557, 0.3449, 0.6855], ["O", 0.1239, 0.6348, 0.7477], ["O", 0.5935, 0.9615, 0.5419], ["Sc", 0.8697, 0.1894, 0.2161], ["O", 0.3575, 0.4683, 0.0555], ["Sc", 0.7085, 0.485, 0.2694], ["O", 0.3703, 0.3612, 0.8204], ["O", 0.0727, 0.4912, 0.3558], ["O", 0.3226, 0.5645, 0.3024], ["O", 0.8983, 0.8302, 0.7336], ["O", 0.146, 0.7463, 0.2022], ["Sc", 0.9537, 0.4283, 0.4867], ["Mg", 0.512, 0.4184, 0.5375], ["Sc", 0.2941, 0.127, 0.2823], ["Mg", 0.261, 0.7277, 0.3414], ["O", 0.3321, 0.9056, 0.9028], ["Mg", 0.0877, 0.3482, 0.2353], ["O", 0.5024, 0.2322, 0.1314], ["O", 0.0153, 0.9411, 0.5259], ["Sc", 0.2966, 0.0478, 0.7631], ["O", 0.5355, 0.9496, 0.054], ["O", 0.261, 0.3085, 0.2791], ["O", 0.4199, 0.7976, 0.3798], ["Sc", 0.0784, 0.1251, 0.9724], ["Mg", 0.2486, 0.4397, 0.3988], ["O", 0.6652, 0.4695, 0.971], ["O", 0.1349, 0.1438, 0.7824], ["Sc", 0.4753, 0.8168, 0.5583], ["O", 0.7293, 0.3135, 0.2074], ["O", 0.9667, 0.1601, 0.5983]]}, "run_times": ["r²SCAN and HSE06 on the channel's crystal in our DFT code (8 atoms): 8 s on 16 vCPUs (Intel Xeon).", "melt and quench of the insulator on the channel with PET-MAD, 10 runs (281 atoms): 958 to 2,313 s each on 16 vCPUs (AMD EPYC, Intel Xeon).", "r²SCAN relaxation of the stack in our DFT code, 10 runs (377 atoms): 169 to 602 s each on 16 vCPUs (AMD EPYC, Intel Xeon).", "melt, quench and vibrations of the glass with PET-MAD, on its energy's gradient, 6 runs (113 atoms): 3,272 to 5,153 s each on 4 vCPUs (AMD EPYC, Intel Xeon).", "r²SCAN relaxation of the glass in our DFT code, 6 runs (113 atoms): 91 to 219 s each on 16 vCPUs (AMD EPYC).", "levels of the glass in our DFT code, once with HSE06 and twice with dielectric-dependent PBE0, 6 runs (113 atoms): 243 to 772 s each on 16 vCPUs (AMD EPYC, Intel Xeon)."]}